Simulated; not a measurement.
{"formula": "KNa2UBr6", "space_group": "R3", "property": "magnetic ordering temperature, exchange couplings and magnons", "method": {"name": "r²SCAN+U (U = 1 eV on uranium) fit to collinear orders' energies, with a classical Monte Carlo", "program": "The DFT code and UppASD 6.0.2", "known_error": "Our tests had too few crystals with such spins to give its error."}, "notes": ["These values belong to the calculated collinear order, which may well not be the real one, and another order would have others.", "The couplings are from the energies of collinear orders, with the relaxed crystal held. 10 runs were made, in cells of up to 40 atoms. The k-meshes have 12 to 18 points.", "The remaining notes are on the crystal's structure and ground state.", "The ground state's moments on uranium are the spins alone, without the orbital moments that spin–orbit coupling brings. The real moments on uranium, and their order, may be quite different, or they may vanish.", "In our tests on UO₂, CeO₂ and CeF₃, the gap in r²SCAN+U was about 1 to 3 eV too narrow (against the measured gaps in Chen and Kaltsoyannis, J. Phys. Chem. C 126, 11426, 2022; Lukens et al., Chemical Science, 2023; and Itoh et al., Journal of Luminescence, 2009).", "With spin–orbit coupling a gap in r²SCAN+U is usually too narrow, so it needn't be nearer the real one than the gap without.", "r²SCAN+U can choose the wrong magnetic order, or give one to a crystal that really has none."], "caution": "Some of these results are doubtful; see the notes after them.", "structure": {"cell": {"a": 7.606, "c": 20.628}, "sites": [["K", "3a", 0, 0, 0], ["Na", "3a", 0, 0, 0.1988], ["Na", "3a", 0, 0, 0.7102], ["U", "3a", 0, 0, 0.5154], ["Br", "9b", 0.0094, 0.3473, 0.7783], ["Br", "9b", 0.0661, 0.7138, 0.2745]], "relaxed_in": "r²SCAN+U (U = 1 eV on uranium)", "starting_structure": "a calculated one from the Alexandria database"}, "values": {"curie_temperature_K": null}, "ground_state": {"method": "r²SCAN+U", "program": "dft", "energy_above_hull_meV_per_atom": 30, "magnetic_order": "ferromagnetic", "kind_of_order_is_decided_in_this_method": false}, "notes_on_the_results": {"notes": ["Because of the f moments of U, none of the figures below is given as a value.", "They are fitted to E = −Σ J e·e over pairs of unit vectors, so a positive J favours parallel spins. There are 2 couplings, out to 8.2 Å, which take in those of longer bonds. The fit misses the energies by 0.00 meV per spin, where those energies span 0.05 meV per spin. The spins are U 3.0 μB, by the orders' net moments. Spin–orbit coupling is left out, and the functional describes the f moments of U badly, so what follows may be far from the truth.", "No coupling reaches 0.01 meV, so its spins are as good as free, and there are no values.", "The remaining notes are on the crystal's structure and ground state.", "The magnetic order is undecided, since the lowest states are too close to rank with confidence. The spins lie 7.6 Å or more apart and hardly couple, so they would be paramagnetic at all but the lowest temperatures."]}, "run_times": {"this_property": ["r²SCAN+U single point, 8 runs (spin-polarised): from 32 s (20 atoms, 18 k-points) to 3.6 min (40 atoms, 12 k-points) on 16 vCPUs, summing to 15 min.", "r²SCAN+U single point, 2 runs (20 atoms, 16 k-points, spin-polarised): 60 to 96 s each on 4 vCPUs (Intel Xeon).", "Together these used 4.2 vCPU-hours."]}}